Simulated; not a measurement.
{"formula": "K3SnTe3", "space_group": "P2_1/c", "property": "refractive index and optical absorption", "method": {"name": "r²SCAN+rVV10 by independent particles, moved to HSE06's gap, without excitons, local fields, phonons or spin–orbit coupling", "program": "dft", "known_error": "In our tests on 54 crystals with direct gaps over 1.2 eV, it missed the refractive index measured below the gap by 3% on average, while Abbe numbers were about a quarter too high, and absorption near the edge was often only half the measured."}, "notes": ["If p, d or f levels of Te form a band edge, spin–orbit coupling mixes them, which can shrink the spread between polarisations.", "The onsets share the error of HSE06's gap. In our tests on 150 semiconductors to which it gave 1 to 4 eV, HSE06 missed the measured gap by 0.3 eV on average, and was up to about 1 eV too narrow in ionic ones.", "Coordinates of k are in the reciprocal axes of the conventional cell.", "The remaining notes are on the crystal's structure and ground state.", "The gap in r²SCAN+rVV10 is typically 20 to 30% too narrow, by our tests."], "caution": "Some of these results are doubtful; see the notes after them.", "values": {"refractive_index_at_long_wavelengths": 2.33, "electronic_permittivity": 5.44, "refractive_index_at_589_nm": 2.99, "refractive_index_at_589_nm_by_polarisation": {"along b": 2.7, "at 12° from c": 2.72, "at 39° from a": 3.56}, "birefringence_at_long_wavelengths": 0.093, "birefringence_at_589_nm": 0.857, "abbe_number": null, "onset_of_direct_absorption_at_1_per_μm_eV": 2.07, "onset_above_band_gap_eV": 0.05, "onset_of_direct_absorption_at_10_per_μm_eV": 2.32, "direct_absorption_at_589_nm_per_μm": 4.7, "efficiency_of_an_ideal_solar_cell_0.5_μm_thick_by_direct_absorption_percent": 20.5}, "structure": {"cell": {"a": 9.536, "b": 13.579, "c": 9.538, "beta": 116.34}, "sites": [["K", "4e", 0.003, 0.1553, 0.4883], ["K", "4e", 0.2254, 0.0658, 0.2032], ["K", "4e", 0.4407, 0.7179, 0.7979], ["Sn", "4e", 0.3464, 0.0083, 0.876], ["Te", "4e", 0.1685, 0.6341, 0.4262], ["Te", "4e", 0.2415, 0.1957, 0.8798], ["Te", "4e", 0.3553, 0.5266, 0.0964]], "relaxed_in": "r²SCAN+rVV10", "starting_structure": "a measured one from the Crystallography Open Database"}, "ground_state": {"method": "r²SCAN+rVV10", "program": "dft", "energy_above_hull_meV_per_atom": 0, "magnetic_order": "none"}, "notes_on_the_results": {"notes": ["Every transition is moved up by 0.41 eV, which makes the least direct gap 2.07 eV, as in HSE06. The band gap in HSE06 is 2.02 eV, and without phonons nothing is absorbed between the two.", "The transition across r²SCAN+rVV10's least direct gap, at a point near k = (0.18, 0, −0.35), is allowed: its Kane energy 2|p|²/m is 1.05 eV, as a mean over polarisations.", "Some polarisation reaches 1 per μm at 2.07 eV, and at 2.35 eV all of them do, a spread of 0.28 eV. The first polarisation lies at 39° from a and the last at 19° from c, 84° apart.", "Up to 9 eV, the mean ε₂, smoothed by 0.1 eV, has peaks of 3.4 at 2.5 eV, 4.7 at 3.5 eV, 7.5 at 4.6 eV and 8.7 at 5.8 eV.", "Light of 589 nm lies above the direct gap, so the index there is the real part of a complex one, which we haven't tested and which can change fast with the wavelength. The mean index doesn't rise from 656 nm to 486, where it is 2.65 and 2.54, so it has no Abbe number.", "The mean indices, the absorption, its onsets and the efficiency are from n and k averaged over the three principal polarisations, whose permittivities are the eigenvalues of the complex tensor. The electronic permittivity is the mean of those eigenvalues in the static limit, and so needn't be the mean index squared. At 589 nm the three polarisations have indices of 2.70, 2.72 and 3.56, and coefficients 4πk/λ of 0.06, 0.13 and 14 per μm. The onsets that are given for single polarisations are for linear ones, which needn't be these. Where the polarisations differ much, a real film or powder can be far from their mean, depending on its grains' size and orientation.", "Sunlight (AM1.5G) offers 14.3 mA/cm² above the band gap of 2.02 eV, of which a film 500 nm thick on a mirror, with no reflection at its front, absorbs 13.0 by direct transitions. With only the radiative loss of a perfect absorber with that gap, a film's efficiency would be 20.5%.", "Spin–orbit coupling, which is left out, narrows the least direct gap by 0.09 eV, and may move the onsets by as much."]}, "run_times": {"this_property": ["HSE06 single point with band energies (28 atoms, 6 k-points, bands at 8 k-points): 60 s on 32 vCPUs (AMD EPYC).", "r²SCAN+rVV10 single point with independent-particle optics (28 atoms, 18 k-points, 362 bands, k·p interpolation between the k-points): 1.7 min on 16 vCPUs (AMD EPYC).", "r²SCAN+rVV10 single point with independent-particle optics (28 atoms, 18 k-points, 1 k-point for the optics, 60 empty bands): 78 s on 16 vCPUs (AMD EPYC).", "Together these used 81 vCPU-minutes."]}}